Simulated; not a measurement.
{"material": "amorphous SiO₂/largely crystalline HfO₂ with an oxide layer of 75% Zr and 25% Dy", "family": "dipole layers between amorphous silica and largely crystalline hafnia", "design": {"dopant": "Dy", "codopant": "Zr", "share": 75}, "added_cations_1e14_per_cm2": {"Dy": 1.81, "Zr": 5.44}, "method": "Learned potentials made this structure. NEP89 quenched the two films, and PET-MAD relaxed them, and then, with every mass set to 25 u, melted the middle of the stack at 5000 K, held it at 3200 K for 4.5 ps, cooled it to 1400 K in 9 ps and then to 100 K, and relaxed it. r²SCAN in our DFT code at 500 eV (PAW, Γ point, dipole correction) then relaxed it for up to 12 steps, towards 0.12 eV/Å. Atoms tagged 0 stayed where the potentials put them, and those tagged 2 moved as one body. The undoped stacks' and crystalline oxides' values were calculated beforehand in our DFT code, with the same PAW files. A threshold shift is the vacuum step of a blank, which is the same stack with a layer of HfO₂, less this stack's. The learned potential is poor for open 4f shells, so it melted Y in place of Dy, and only the DFT relaxation tells the two apart. There Dy is trivalent, with its 4f electrons held in the core, so their levels are left out of the gap.", "check_against_measurements": "This method missed its check: for six elements, differences between mean shifts were 0.32 V off, where 0.25 was allowed and predicting no change gives 0.44. That supports a large change's direction, and not its size. The other quantities are unchecked. Measured with Dy alone, in other stacks: about −0.25 V from a 1 nm cap, of which an unknown share reached the interface (Van Elshocht et al., Journal of Vacuum Science and Technology B 27, 209, 2009). No measured shift was compared for Zr.", "limits": "There is no silicon channel, gate metal or fixed charge, and the layer was put at the interface by hand. The potentials have no explicit long-range electrostatics. PET-MAD's energies favour large dipoles more than r²SCAN's do, so it probably exaggerates differences between layers. The slab's free faces can set its gap. The melt's height is fixed by an assumed volume for each oxide, which the added thickness mostly repeats.", "note": "This is one small glass. Its step scatters from glass to glass by 0.6 to 1.2 V, depending on the layer, so only the mean of many is a prediction. A state's shares are as our DFT code divides it among the atoms, and another division would give other shares.", "caution": "Some of these results are doubtful; see the notes after them.", "zero_of_the_shifts": "The blank only adds HfO₂ to HfO₂, which should shift nothing, yet its vacuum step lies 0.26 ± 0.05 V from that of the stack with no layer, for an unknown cause. So the zero of these shifts is unsure by about that much, and those from the blank were mostly more negative than the measured ones. This layer's mean shift is negative from the blank and positive from the stack with no layer, so the calculation doesn't show which way it moves a threshold.", "threshold_shift_of_all_cells_V": {"mean": -0.199, "standard_error": 0.063, "cells": 128, "mean_from_the_stack_with_no_layer": 0.065}, "r2SCAN": {"vacuum_step_hafnia_less_silica_eV": -2.284, "slab_gap_eV": 3.692, "highest_filled_state_shares": {"Si": 0.04, "O": 0.95, "Hf": 0.0, "Zr": 0.0, "Dy": 0.01}, "lowest_empty_state_shares": {"Si": 0.0, "O": 0.4, "Hf": 0.56, "Zr": 0.04, "Dy": 0.0}, "threshold_shift_V": 0.352, "largest_force_left_eV_per_angstrom": 0.46, "dopants": {"Dy": {"effective_coordination_number": 5.64, "oxygen_bond_angstrom": 2.28, "share_of_its_oxygens_on_Si": 0.7, "share_of_its_oxygens_on_Hf": 0.4}, "Zr": {"effective_coordination_number": 5.02, "oxygen_bond_angstrom": 2.064, "share_of_its_oxygens_on_Si": 0.46, "share_of_its_oxygens_on_Hf": 0.57}}, "Si_O_Si_bridges": 38, "oxygens_on_one_Si": 21, "O_O_bonds": 0}, "structure_from_the_learned_potentials": {"cell_angstrom": [10.5, 10.5, 29.0], "elements": "Si O O O O Si Si O O O Si O Si O O Si Si O Si Si O O O O O O O Si O O Si O O O O O O O Si O Si Si O O Si O Si O O O O Si O O O O Si O O O Si O O Si O O Si O O Si Si Si O Hf Hf O O O O O O O O Hf O Hf O O O O O Hf O Hf O Hf O O O O O Hf Hf O O Hf Hf O O O O O Hf Hf O O O O Hf Hf O O O O Hf Hf O O O O Hf Hf O O Hf Hf O Hf Hf O O O Hf O O O Zr O Zr Zr O Dy O O Zr O O Zr O O Zr O O O O O Dy", "tags": "00000101101101110010101010110010110000110110010101101101111000011010010022122212111111222121212112212111221211122211112212211211122222211221221111111111111111111111111", "positions_angstrom": [[2.89, 8.423, 5.718], [7.888, 6.806, 6.066], [8.286, 2.009, 7.044], [9.665, 8.575, 5.57], [4.387, 8.602, 5.142], [6.141, 2.896, 14.367], [6.776, 9.222, 8.599], [3.196, 5.668, 9.862], [4.226, 3.319, 9.797], [8.072, 8.752, 7.735], [0.919, 0.272, 12.388], [10.06, 7.624, 10.042], [1.938, 3.24, 6.785], [6.302, 2.03, 10.526], [4.384, 7.11, 16.523], [9.312, 6.166, 9.786], [1.843, 8.073, 8.259], [3.144, 2.26, 6.305], [4.299, 8.026, 15.164], [1.388, 6.0, 6.26], [8.869, 1.102, 10.811], [4.971, 0.527, 5.552], [0.466, 9.269, 11.854], [1.742, 9.541, 5.36], [10.295, 5.428, 10.852], [8.966, 5.626, 8.254], [7.827, 6.134, 10.394], [8.392, 2.243, 18.901], [0.643, 9.047, 7.718], [0.4, 2.81, 6.481], [10.2, 1.596, 10.098], [2.182, 4.626, 6.022], [7.402, 7.682, 12.404], [5.08, 0.965, 16.556], [7.006, 9.18, 5.307], [5.868, 2.868, 5.997], [1.496, 6.551, 7.791], [10.315, 5.756, 5.962], [0.901, 7.97, 10.962], [6.342, 8.189, 9.778], [8.16, 8.385, 6.141], [7.292, 0.747, 10.772], [7.136, 0.079, 9.308], [10.125, 0.452, 6.09], [8.85, 5.644, 6.631], [10.147, 3.182, 10.145], [0.329, 9.528, 6.18], [2.032, 8.31, 9.836], [4.987, 1.571, 8.056], [0.018, 3.534, 12.809], [1.639, 7.039, 12.096], [9.874, 1.693, 7.062], [0.964, 1.108, 10.989], [7.126, 10.312, 12.047], [2.157, 7.042, 5.282], [5.505, 6.305, 11.564], [6.729, 7.165, 10.958], [2.002, 3.914, 11.101], [5.254, 9.346, 15.207], [5.635, 9.435, 7.472], [4.702, 1.822, 6.464], [6.578, 3.609, 8.358], [3.113, 8.473, 7.335], [0.36, 3.996, 11.326], [10.075, 0.582, 13.29], [1.97, 3.516, 8.37], [2.833, 4.14, 9.63], [10.328, 1.296, 8.547], [8.047, 4.34, 6.167], [5.55, 2.62, 9.201], [7.188, 3.207, 6.889], [5.518, 9.542, 5.859], [3.391, 2.126, 22.03], [10.39, 0.656, 23.423], [1.66, 7.772, 18.412], [6.886, 2.126, 22.034], [5.135, 4.614, 23.8], [5.141, 7.055, 23.851], [5.073, 5.918, 19.957], [5.142, 9.863, 23.796], [3.421, 9.032, 18.366], [9.88, 2.706, 18.372], [5.217, 3.416, 20.132], [3.24, 0.101, 19.592], [1.238, 0.664, 18.933], [10.281, 4.539, 19.569], [10.387, 4.654, 21.843], [10.385, 7.377, 22.038], [10.396, 9.905, 21.839], [8.562, 8.715, 20.146], [1.643, 9.86, 23.794], [3.48, 4.426, 19.578], [3.388, 4.655, 21.844], [1.265, 2.14, 17.387], [10.388, 2.129, 22.037], [6.829, 4.915, 19.814], [9.256, 5.358, 17.76], [3.389, 7.375, 22.04], [8.636, 4.614, 23.798], [7.219, 3.509, 18.299], [6.893, 7.373, 22.031], [6.474, 6.235, 13.611], [8.917, 7.129, 18.727], [10.251, 8.718, 18.186], [1.643, 1.802, 23.846], [3.391, 0.656, 23.421], [5.034, 7.423, 18.596], [8.634, 7.058, 23.858], [0.41, 6.465, 19.324], [7.54, 2.109, 14.09], [7.359, 1.152, 17.965], [3.395, 9.9, 21.839], [6.889, 5.907, 23.427], [8.637, 3.244, 22.325], [4.345, 4.257, 17.678], [1.586, 8.952, 20.207], [3.068, 6.318, 18.674], [1.597, 3.758, 20.175], [6.888, 0.658, 23.425], [8.638, 8.494, 22.322], [5.381, 8.635, 20.19], [1.636, 4.61, 23.799], [8.642, 9.866, 23.791], [6.914, 6.396, 18.282], [7.704, 4.828, 16.504], [1.638, 8.491, 22.322], [8.527, 3.348, 20.237], [8.047, 9.936, 15.074], [8.686, 0.833, 19.856], [5.136, 1.807, 23.853], [5.138, 3.246, 22.325], [5.142, 8.492, 22.324], [1.632, 7.052, 23.852], [6.889, 9.903, 21.842], [10.384, 5.906, 23.428], [6.85, 10.083, 19.712], [3.3, 2.042, 18.672], [1.639, 3.244, 22.323], [3.386, 5.905, 23.43], [8.915, 4.264, 15.143], [8.636, 1.806, 23.852], [6.89, 4.651, 21.843], [10.306, 10.015, 19.76], [2.544, 5.508, 14.544], [5.215, 0.706, 19.51], [6.218, 3.386, 15.96], [5.272, 2.396, 17.923], [1.653, 4.104, 17.464], [2.848, 5.415, 16.49], [8.652, 9.446, 13.286], [6.648, 8.98, 17.958], [3.425, 5.752, 12.031], [4.856, 1.938, 14.085], [8.611, 5.885, 20.235], [9.518, 2.558, 14.3], [4.698, 7.065, 13.903], [2.494, 1.257, 16.077], [3.628, 0.49, 14.768], [10.477, 1.975, 15.881], [9.719, 7.975, 13.96], [6.696, 10.275, 16.405], [2.284, 0.396, 13.204], [2.879, 8.752, 14.852], [7.095, 6.377, 15.437], [6.038, 4.304, 13.511], [1.484, 6.958, 16.576], [1.177, 7.343, 14.36]]}, "structure_after_r2SCAN": {"cell_angstrom": [10.5, 10.5, 29.0], "elements": "Si O O O O Si Si O O O Si O Si O O Si Si O Si Si O O O O O O O Si O O Si O O O O O O O Si O Si Si O O Si O Si O O O O Si O O O O Si O O O Si O O Si O O Si O O Si Si Si O Hf Hf O O O O O O O O Hf O Hf O O O O O Hf O Hf O Hf O O O O O Hf Hf O O Hf Hf O O O O O Hf Hf O O O O Hf Hf O O O O Hf Hf O O O O Hf Hf O O Hf Hf O Hf Hf O O O Hf O O O Zr O Zr Zr O Dy O O Zr O O Zr O O Zr O O O O O Dy", "tags": "00000101101101110010101010110010110000110110010101101101111000011010010022122212111111222121212112212111221211122211112212211211122222211221221111111111111111111111111", "positions_angstrom": [[2.89, 8.423, 5.718], [7.888, 6.806, 6.066], [8.286, 2.009, 7.044], [9.665, 8.575, 5.57], [4.387, 8.602, 5.142], [5.507, 2.881, 14.07], [6.776, 9.222, 8.599], [3.091, 5.748, 9.859], [4.196, 3.446, 9.736], [8.072, 8.752, 7.735], [0.51, 0.276, 12.349], [10.054, 7.678, 9.935], [1.938, 3.24, 6.785], [6.068, 1.982, 10.502], [3.856, 7.254, 16.284], [9.253, 6.249, 9.746], [1.843, 8.073, 8.259], [3.144, 2.26, 6.305], [3.998, 8.061, 14.859], [1.388, 6.0, 6.26], [8.624, 1.551, 10.747], [4.971, 0.527, 5.552], [0.378, 9.182, 11.952], [1.742, 9.541, 5.36], [10.12, 5.492, 10.892], [8.966, 5.626, 8.254], [7.774, 6.314, 10.344], [7.688, 2.452, 18.669], [0.643, 9.047, 7.718], [0.4, 2.81, 6.481], [10.03, 1.736, 10.028], [2.182, 4.626, 6.022], [7.136, 7.688, 12.459], [4.298, 1.03, 16.466], [7.006, 9.18, 5.307], [5.868, 2.868, 5.997], [1.496, 6.551, 7.791], [10.315, 5.756, 5.962], [0.861, 8.012, 10.884], [6.221, 8.279, 9.8], [8.16, 8.385, 6.141], [7.192, 0.833, 10.681], [7.231, 0.097, 9.251], [10.125, 0.452, 6.09], [8.85, 5.644, 6.631], [10.209, 3.301, 9.965], [0.329, 9.528, 6.18], [2.014, 8.42, 9.823], [4.987, 1.571, 8.056], [-0.21, 3.533, 12.647], [1.521, 6.998, 11.959], [9.874, 1.693, 7.062], [0.644, 1.043, 10.948], [7.052, 10.326, 11.896], [2.157, 7.042, 5.282], [5.459, 6.199, 11.464], [6.597, 7.217, 10.946], [1.928, 3.962, 11.084], [4.907, 9.411, 14.978], [5.635, 9.435, 7.472], [4.702, 1.822, 6.464], [6.578, 3.609, 8.358], [3.113, 8.473, 7.335], [0.29, 4.077, 11.228], [9.614, 0.584, 13.161], [1.97, 3.516, 8.37], [2.782, 4.22, 9.604], [10.328, 1.296, 8.547], [8.047, 4.34, 6.167], [5.475, 2.67, 9.166], [7.188, 3.207, 6.889], [5.518, 9.542, 5.859], [2.646, 2.336, 21.738], [9.645, 0.865, 23.132], [0.952, 7.955, 18.072], [6.141, 2.335, 21.743], [4.39, 4.823, 23.508], [4.396, 7.264, 23.559], [4.32, 6.092, 19.697], [4.397, 10.072, 23.505], [2.689, 9.239, 18.055], [9.158, 2.917, 18.095], [4.5, 3.6, 19.832], [2.492, 0.285, 19.294], [0.501, 0.889, 18.656], [9.562, 4.771, 19.295], [9.642, 4.863, 21.551], [9.64, 7.587, 21.746], [9.65, 10.114, 21.547], [7.847, 8.907, 19.859], [0.898, 10.069, 23.502], [2.737, 4.589, 19.257], [2.643, 4.864, 21.553], [0.561, 2.377, 17.118], [9.643, 2.338, 21.745], [6.091, 5.137, 19.525], [8.588, 5.557, 17.395], [2.644, 7.584, 21.749], [7.891, 4.823, 23.507], [6.543, 3.751, 18.011], [6.148, 7.582, 21.74], [6.329, 6.003, 13.488], [8.175, 7.341, 18.409], [9.544, 8.908, 17.879], [0.898, 2.011, 23.555], [2.646, 0.865, 23.13], [4.324, 7.612, 18.354], [7.889, 7.267, 23.566], [-0.294, 6.656, 18.995], [6.934, 2.217, 13.623], [6.588, 1.402, 17.808], [2.65, 10.109, 21.548], [6.144, 6.117, 23.135], [7.892, 3.453, 22.034], [3.749, 4.448, 17.387], [0.868, 9.157, 19.907], [2.374, 6.516, 18.394], [0.852, 3.959, 19.899], [6.142, 0.867, 23.134], [7.893, 8.703, 22.031], [4.64, 8.856, 19.915], [0.891, 4.819, 23.507], [7.897, 10.076, 23.499], [6.204, 6.688, 18.138], [7.2, 4.788, 16.149], [0.893, 8.7, 22.031], [7.788, 3.546, 19.969], [7.652, 10.253, 15.119], [8.005, 1.033, 19.591], [4.391, 2.016, 23.561], [4.392, 3.455, 22.033], [4.396, 8.701, 22.032], [0.887, 7.262, 23.561], [6.144, 10.113, 21.55], [9.639, 6.115, 23.137], [6.119, 10.309, 19.46], [2.568, 2.294, 18.404], [0.894, 3.453, 22.031], [2.64, 6.115, 23.138], [7.877, 4.623, 14.233], [7.891, 2.016, 23.56], [6.145, 4.86, 21.552], [9.595, 10.194, 19.462], [2.156, 5.639, 14.304], [4.456, 0.905, 19.293], [5.733, 3.284, 15.682], [4.58, 2.572, 17.714], [1.084, 4.305, 17.233], [2.319, 5.61, 16.237], [8.177, 9.49, 13.39], [6.001, 9.224, 17.72], [3.348, 5.71, 12.076], [4.298, 1.823, 13.92], [7.927, 6.058, 19.905], [8.898, 2.705, 13.826], [4.512, 7.075, 13.689], [1.654, 1.329, 15.894], [3.023, 0.5, 14.752], [9.65, 2.551, 15.577], [9.316, 8.089, 14.044], [6.076, 10.523, 16.193], [1.801, 0.574, 13.197], [2.581, 8.822, 14.525], [6.406, 6.367, 15.426], [5.168, 4.308, 13.305], [0.952, 7.166, 16.246], [0.831, 7.522, 14.026]]}, "notes_on_the_results": {"known_limit": "Where our DFT code holds a lanthanide's 4f shell in the core, it uses pslibrary's PAW files with an added f projector. That projector was set by agreement with VASP, so a repeat in VASP isn't wholly independent. "}, "run_times": ["melt and quench of 2 cells with the learned potential PET-MAD, 64 runs (167 atoms): 2,020 to 5,222 s each on 4 vCPUs (AMD EPYC, Intel Xeon).", "r²SCAN relaxation in our DFT code, 128 runs (167 atoms): 122 to 805 s each on 16 vCPUs (AMD EPYC, Intel Xeon).", "HSE06 single point in our DFT code, 4 runs (167 atoms): 458 to 646 s each on 16 vCPUs (AMD EPYC)."]}